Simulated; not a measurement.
{"formula": "La2Zr2O7", "space_group": "Fd-3m", "property": "point defect", "of": {"defect": "N on O's site", "site": ["O", "48f", 0.4184, 0.125, 0.125]}, "method": {"name": "HSE06 supercell at one k-point, with the atoms held where r²SCAN left them after a search in PBEsol, and corrected for its size", "program": "VASP 6.6.1, with our DFT code for the band gap and the permittivities, and pydefect 0.10.1 for the correction", "known_error": "Only two deep acceptors' levels were checked, which were 0.06 and 0.13 eV deeper than measured."}, "notes": ["The remaining notes are on the crystal's structure and ground state.", "The gap in r²SCAN is typically 20 to 30% too narrow, by our tests."], "caution": "Some of these results are doubtful; see the notes after them.", "structure": {"origin_choice": 2, "cell": {"a": 10.814}, "sites": [["La", "16c", 0, 0, 0], ["Zr", "16d", 0.5, 0.5, 0.5], ["O", "8a", 0.125, 0.125, 0.125], ["O", "48f", 0.4184, 0.125, 0.125]], "relaxed_in": "r²SCAN", "starting_structure": "a measured one from the Crystallography Open Database"}, "values": {"host_band_gap_eV": 5.6, "stable_charges": null, "transition_levels": [{"charges": "+3/+2", "above_valence_band_eV": 1.9, "below_conduction_band_eV": 3.7}, {"charges": "+2/-1", "above_valence_band_eV": null, "below_conduction_band_eV": null}]}, "ground_state": {"method": "r²SCAN", "program": "our DFT code", "energy_above_hull_meV_per_atom": 0, "magnetic_order": "none"}, "notes_on_the_results": {"notes": ["Charges from +3 to −1 were calculated, in a supercell of 88 atoms whose images lie 10.8 Å apart. There, at one mean-value k-point, away from Γ, VASP relaxed 16 defect structures with PBEsol, and then, with r²SCAN, the best at each charge that the defect held. A relaxation stops, often at its first step in the second functional, once it is predicted to gain under 4 meV more in the first or 8 meV in the second, and that gain is counted. One that runs out of steps may have up to 50 meV left. The size correction (after Kumagai and Oba) uses a static permittivity of 30. Of two sites it is on the one that is lowest at a charge of −1, by 0.10 eV in PBEsol. Its other charges were started only there, and on another site its levels may differ.", "VASP then ran HSE06 on five of the defect's structures and on the perfect cell, with the atoms held. Those are the states that were stable in r²SCAN or might become so, and the hybrid hasn't tested any other charge. The valence-band top is the perfect cell's highest level, moved by r²SCAN's step from its k-point to the true top, and the gap of 5.6 eV is HSE06's by our DFT code.", "The study in r²SCAN has these doubts. The closed shell at a charge of +1 came out unstable beside a stable open one, from whose structure it wasn't started. So a lower form or spin of it may have been missed, and its energy and levels aren't settled. The hybrid ran only on its structures, so a level beside a charge of +1 isn't settled here either.", "As the Fermi level rises through the gap, the defect's charge seems to go from +3 to +2, then −1. (+3/+2) lies 1.90 eV above the valence-band top and 3.70 eV below the conduction-band bottom. (+2/−1) isn't settled, and came out 2.08 eV above the valence-band top and 3.53 eV below the conduction-band bottom. It takes more than one electron at once (negative U), and there the charge +1 lies 0.45 eV higher and 0 lies 0.08 eV higher.", "Counting from the valence-band top, the study from r²SCAN's energies, in the same gap, has (+3/+2) at 1.75 eV; (+2/0) at 1.99 eV; (0/−1) at 1.99 eV. Not all of that study's levels are settled.", "At a charge of −1, it has 2 Zr at 2.06 Å and 2 La at 2.52 Å, where O had 2 Zr at 2.11 Å and 2 La at 2.64 Å. At a charge of +2, with one unpaired electron and 89% of the atoms' spin on one N and one O, it has 1 O at 1.37 Å, 1 Zr at 2.28 Å and 1 La at 2.64 Å, where O had 2 Zr at 2.11 Å and 2 La at 2.64 Å (of which 1 La is now 2.93 Å away and 1 Zr is now 2.41 Å away), and lies 0.4 Å off the site, and one O atom has moved 1.1 Å towards the defect's site. At a charge of +3, it has 2 O at 1.47 Å, 1 Zr at 2.14 Å and 2 La at 2.75 Å, where O had 2 Zr at 2.11 Å and 2 La at 2.64 Å (of which 1 Zr is now 3.75 Å away), and lies 1.4 Å off the site.", "No charge more positive than +3 was calculated, though it may reach one, so a level may be missing. Only the nearest neighbours are listed, so longer bonds may be left out.", "HSE06 often makes so wide a gap too narrow, by a few tenths of an eV or, in the widest, by over 2 eV, so levels may lie further from one edge or both than is given, and one just inside the true gap may be missed.", "The remaining notes are on the crystal's structure and ground state.", "Learned potentials relaxed some other structures of this formula and put them higher, and DFT didn't calculate them, so one may still be lower."]}, "run_times": {"this_property": ["Our DFT code, r²SCAN single point (22 atoms, 3×3×3 k-mesh): 5 s on 4 vCPUs (AMD EPYC).", "Our DFT code, HSE06 single point (22 atoms, 16 k-points): 23 s on 16 vCPUs (AMD EPYC).", "Our DFT code, r²SCAN single point with band energies (22 atoms, 4×4×4 k-mesh, bands at 4 k-points): 12 s on 4 vCPUs (AMD EPYC).", "Our DFT code, r²SCAN DFPT Γ-point phonons, permittivity and Born charges with their ground state (22 atoms, 3×3×3 k-mesh, further k-points of its own for the field's response): 35 s on 16 vCPUs (AMD EPYC).", "pydefect, finite-size charge corrections, 21 runs: 2 to 4 s each on 4 vCPUs, summing to 56 s.", "Its runs, timed or not, include those on the perfect crystal, and the semilocal search for the defect's structures."]}}